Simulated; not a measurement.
{"formula": "LaCuAl6", "space_group": "P4/mmm", "property": "optical response and colour of a metal", "method": {"name": "r²SCAN", "program": "dft", "known_error": "In our tests on 21 metals, its reflectance near 633 nm missed the measured one by 4 percentage points in the median, but by 19 to 28 in copper, TiN and AuAl₂, and in an earlier test by 38 in VN."}, "notes": ["The spectrum is that of independent particles, without local fields or spin–orbit coupling. The free electrons' damping isn't calculated, but taken as 0.1 eV. The transitions between bands are smeared by 0.1 eV, and their lifetimes, which would smooth peaks and dips, are left out.", "A reflectance is a flat surface's at normal incidence, and the colour is that of its mirror reflection in daylight. They and ε are means over polarisations. The film is free-standing and has that mean ε, and the sunlight is AM1.5G. The sphere is far smaller than the wavelength, and a value for a range is a mean over photon energy. The dip is the lowest clear local minimum from 390 to 750 nm, and its place is only rough.", "r²SCAN misplaces the f levels of La, so the transitions from or to them are unreliable.", "The lowest plasmon is taken as the first energy at which ε₁ rises through zero with an ε₂ under 2, or under 5 if that zero is sharp. The strongest peak of energy loss can lie far higher. Over 8 eV ε₁ often grazes zero, so the plasmon can be many eV wide, and another zero could have counted. Its energy hasn't been tested against measurement."], "values": {"unscreened_plasma_energy_of_free_electrons_eV": 3.84, "least_unscreened_plasma_energy_over_polarisations_eV": 3.25, "polarisation_of_plasmon_and_onset": "across c", "lowest_plasmon_eV": 14.42, "interband_onset_eV": null, "reflectance_percent": {"450 nm": 63, "550 nm": 58, "633 nm": 57, "650 nm": 57}, "permittivity_at_633_nm": {"ε1": 3.1, "ε2": 27}, "dip_in_reflectance": {"wavelength_nm": 650, "reflectance_percent": 57}, "interband_ε2": {"0.5 eV": 83, "0.75 eV": 47, "1 eV": 32, "1.25 eV": 34, "1.5 eV": 30, "2 eV": 27, "3 eV": 24, "5 eV": 6.1}, "colour_CIELAB": {"L*": 81, "a*": 0, "b*": -4, "C*": 4}, "sunlight_absorbed_by_an_opaque_piece_percent": 38, "daylight_through_a_10_nm_film_percent": 15, "width_of_hyperbolic_range_eV": 0.0, "absorption_of_a_small_sphere_in_water_um2_per_um3": {"400 to 700 nm": 9.3, "700 to 1350 nm": 4.4}, "mean_interband_ε2_from_800_to_2500_nm": 41}, "structure": {"cell": {"a": 4.337, "c": 8.164}, "sites": [["La", "1a", 0, 0, 0], ["Cu", "1b", 0, 0, 0.5], ["Al", "2h", 0.5, 0.5, 0.1539], ["Al", "4i", 0, 0.5, 0.3365]], "relaxed_in": "r²SCAN", "starting_structure": "a calculated one from the Alexandria database"}, "ground_state": {"method": "r²SCAN", "program": "dft", "energy_above_hull_meV_per_atom": 10, "magnetic_order": "none"}, "notes_on_the_results": {"notes": ["The free electrons' plasma energy is 3.84 eV (4.1 across c and 3.3 along c). The plasmon is given for light polarised across c, where the crystal conducts best. That polarisation's ε₁ first rises through zero at 1.72 eV, but with an ε₂ of 28 that is too damped to count as a plasmon. The lowest zero that is sharp, or has little loss, is the plasmon at 14.42 eV.", "For light polarised across c, the ε₂ of the transitions between bands is already over 1 at 0.3 eV, the lowest energy that is looked at, so no onset is given. A clear window, in which it stays under 1 just above the plasmon, is looked for only where the plasmon lies under 5 eV.", "At 633 nm, depending on the polarisation, it reflects 57% across c and 55% along c, a contrast of 2 points.", "The absorption of a small sphere of it in water has no strong, clear peak between 0.5 and 5 eV, but rises to 68 μm² per μm³ by 5 eV. The sphere's plasmon needs ε₁ near −3.5 and a small ε₂.", "From 0.93 eV to 1.71 eV, ε₁ is negative for one polarisation and positive for another, and that is the widest of several such stretches. But to count as hyperbolic it has to be larger in size than ε₂ in both, and no such range is 0.05 eV wide. Within that stretch it comes nearest at 1.01 eV, where ε is −5.7 + 36i across c and 4.3 + 30i along c."]}, "run_times": {"this_property": ["r²SCAN single point with independent-particle optics (8 atoms, 384 k-points, 57 empty bands, k·p interpolation between the k-points): 7.7 min on 4 vCPUs (AMD EPYC)."]}}